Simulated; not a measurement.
{"formula": "Rb5Li6B11O22", "space_group": "C2", "property": "dielectric response", "method": {"name": "r²SCAN perturbation theory, at 0 K", "program": "dft", "known_error": "In our tests against measurements, in r²SCAN, electronic permittivities of main-group and closed-shell compounds were typically 4% too high (65 crystals), and static ones under 20 were 4% off (85, mostly measured at room temperature)."}, "notes": ["The indices and the reflectance, at normal incidence, hold well below the gap and above the vibrations, and the polarisability is by Clausius and Mossotti's relation. A single permittivity is a mean over directions, and the single index and the reflectance follow from the mean electronic permittivity. The principal indices are listed lowest first, and the birefringence is their spread.", "Tensors have x along a and y in the plane of a and b, and a Born tensor is that of the atom at its site's listed position, with a row for each direction of the field. An element's sites are numbered in the structure's order.", "The listed frequencies are harmonic, at Γ and transverse, with each degenerate set given once. Stability away from Γ wasn't calculated.", "The static permittivity is for a cell that keeps its shape, so it leaves out any part from a piezoelectric strain.", "The remaining notes are on the crystal's structure and ground state.", "The gap in r²SCAN is typically 20 to 30% too narrow, by our tests."], "structure": {"cell": {"a": 11.636, "b": 7.111, "c": 13.756, "beta": 106.98}, "sites": [["Rb", "2a", 0, 0, 0], ["Rb", "4c", 0.1795, 0.145, 0.7873], ["Rb", "4c", 0.2019, 0.3383, 0.4112], ["Li", "4c", 0.0805, 0.5249, 0.5946], ["Li", "4c", 0.2084, 0.3115, 0.046], ["Li", "4c", 0.2254, 0.6758, 0.7678], ["B", "2b", 0, 0.1488, 0.5], ["B", "4c", 0.0053, 0.8547, 0.4093], ["B", "4c", 0.0127, 0.7161, 0.7654], ["B", "4c", 0.0485, 0.4173, 0.164], ["B", "4c", 0.1457, 0.5602, 0.9257], ["B", "4c", 0.1572, 0.9091, 0.3162], ["O", "2b", 0, 0.3376, 0.5], ["O", "2b", 0, 0.7477, 0.5], ["O", "4c", 0.0462, 0.0453, 0.5892], ["O", "4c", 0.0517, 0.5333, 0.2454], ["O", "4c", 0.0629, 0.4119, 0.9144], ["O", "4c", 0.0633, 0.75, 0.6813], ["O", "4c", 0.07, 0.8637, 0.2253], ["O", "4c", 0.1181, 0.7105, 0.8587], ["O", "4c", 0.1305, 0.8771, 0.4067], ["O", "4c", 0.1408, 0.3125, 0.1587], ["O", "4c", 0.2362, 0.4805, 0.6831], ["O", "4c", 0.2504, 0.0558, 0.0012]], "relaxed_in": "r²SCAN", "starting_structure": "a measured one from the Crystallography Open Database"}, "values": {"static_permittivity": 6.83, "electronic_permittivity": 2.37, "ionic_permittivity": 4.46, "refractive_index": 1.54, "principal_refractive_indices": [1.526, 1.536, 1.559], "birefringence": 0.033, "reflectance_below_the_gap": 0.045, "electronic_polarisability_Å3_per_formula_unit": 40.8, "static_permittivity_tensor": [[7.3, 0, -0.75], [0, 6.55, 0], [-0.75, 0, 6.64]], "electronic_permittivity_tensor": [[2.38, 0, 0.03], [0, 2.33, 0], [0.03, 0, 2.41]], "born_charges_e": [{"site": "Rb1", "mean": 1.26, "tensor": [[1.29, 0, -0.08], [0, 1.19, 0], [0.04, 0, 1.31]]}, {"site": "Rb2", "mean": 1.24, "tensor": [[1.17, 0.04, 0.02], [0.03, 1.22, 0.03], [0.01, -0.03, 1.32]]}, {"site": "Rb3", "mean": 1.22, "tensor": [[1.27, 0.01, 0.14], [0.03, 1.13, -0.05], [0.09, -0.01, 1.27]]}, {"site": "Li1", "mean": 1.04, "tensor": [[0.98, -0.09, 0.15], [-0.07, 1.16, 0.1], [0.07, 0.05, 0.99]]}, {"site": "Li2", "mean": 1.03, "tensor": [[1.01, -0.15, -0.04], [-0.15, 1.01, -0.08], [0.06, -0.17, 1.06]]}, {"site": "Li3", "mean": 1.02, "tensor": [[1.16, -0.03, -0.01], [0.03, 0.93, 0.16], [-0.01, 0.07, 0.98]]}, {"site": "B1", "mean": 1.87, "tensor": [[0.54, 0, 0.1], [0, 2.85, 0], [0.18, 0, 2.23]]}, {"site": "B2", "mean": 2.29, "tensor": [[2.19, 0.04, -0.26], [0.01, 2.2, 0.17], [-0.47, 0.29, 2.48]]}, {"site": "B3", "mean": 2.33, "tensor": [[2.28, -0.03, 0.02], [0.01, 2.4, -0.38], [0.06, -0.56, 2.32]]}, {"site": "B4", "mean": 1.94, "tensor": [[2.34, -0.86, 0.42], [-0.98, 1.48, 0.56], [0.38, 0.63, 2.01]]}, {"site": "B5", "mean": 1.87, "tensor": [[1.77, 0.6, 0.81], [0.55, 1.86, -0.49], [0.99, -0.56, 1.99]]}, {"site": "B6", "mean": 1.89, "tensor": [[2.47, 0.84, -0.06], [0.84, 0.92, 0.21], [-0.07, 0.12, 2.28]]}, {"site": "O1", "mean": -1.61, "tensor": [[-1.2, 0, -0.01], [0, -2.4, 0], [0.05, 0, -1.23]]}, {"site": "O2", "mean": -1.67, "tensor": [[-1.19, 0, 0.37], [0, -1.58, 0], [0.4, 0, -2.25]]}, {"site": "O3", "mean": -1.56, "tensor": [[-0.99, -0.25, -0.07], [-0.14, -1.96, 0.42], [-0.03, 0.51, -1.74]]}, {"site": "O4", "mean": -1.58, "tensor": [[-1.3, 0.52, 0.06], [0.63, -1.89, -0.42], [0.1, -0.53, -1.56]]}, {"site": "O5", "mean": -1.51, "tensor": [[-1.81, -0.56, -0.67], [-0.57, -1.27, 0.01], [-0.76, 0.04, -1.44]]}, {"site": "O6", "mean": -1.67, "tensor": [[-1.52, 0.11, 0.17], [0.07, -1.33, 0.49], [0.2, 0.52, -2.16]]}, {"site": "O7", "mean": -1.55, "tensor": [[-1.62, -0.5, -0.33], [-0.62, -1.37, -0.23], [-0.41, -0.31, -1.65]]}, {"site": "O8", "mean": -1.58, "tensor": [[-1.3, -0.06, -0.49], [-0.05, -1.45, 0.5], [-0.52, 0.59, -2.0]]}, {"site": "O9", "mean": -1.57, "tensor": [[-2.02, -0.29, 0.43], [-0.2, -0.9, 0.07], [0.5, 0.1, -1.78]]}, {"site": "O10", "mean": -1.61, "tensor": [[-2.0, 0.57, 0.01], [0.65, -1.5, -0.02], [0.01, -0.08, -1.33]]}, {"site": "O11", "mean": -1.6, "tensor": [[-2.15, 0.48, -0.02], [0.43, -1.42, 0.01], [0.05, 0.05, -1.24]]}, {"site": "O12", "mean": -1.57, "tensor": [[-1.64, 0.12, -0.48], [0.1, -1.24, -0.12], [-0.6, -0.11, -1.84]]}], "infrared_active_frequencies_cm-1": [41, 46, 46, 49, 51, 53, 60, 67, 71, 76, 78, 79, 81, 85, 94, 96, 98, 100, 114, 115, 120, 128, 128, 137, 150, 151, 159, 170, 177, 184, 188, 191, 213, 217, 222, 253, 254, 269, 275, 290, 300, 309, 316, 323, 328, 330, 334, 362, 365, 373, 387, 393, 397, 420, 421, 426, 436, 441, 450, 463, 466, 474, 475, 479, 481, 495, 503, 507, 519, 531, 535, 547, 562, 578, 602, 604, 612, 618, 619, 632, 632, 652, 690, 696, 697, 722, 727, 735, 739, 748, 750, 759, 762, 770, 770, 787, 859, 882, 902, 903, 919, 920, 927, 933, 951, 961, 969, 1010, 1024, 1024, 1055, 1065, 1085, 1088, 1108, 1174, 1187, 1235, 1261, 1289, 1294, 1307, 1393, 1410, 1420, 1435, 1437, 1480, 1487], "permittivity_that_each_adds": [0.63, 0.05, 0.07, 0.16, 0.16, 0.16, 0.1, 0.06, 0.08, 0.0, 0.14, 0.34, 0.05, 0.25, 0.08, 0.13, 0.03, 0.03, 0.05, 0.0, 0.08, 0.12, 0.0, 0.11, 0.0, 0.01, 0.02, 0.04, 0.0, 0.03, 0.04, 0.02, 0.0, 0.0, 0.0, 0.01, 0.0, 0.0, 0.18, 0.02, 0.0, 0.01, 0.01, 0.0, 0.01, 0.0, 0.02, 0.0, 0.01, 0.0, 0.0, 0.01, 0.03, 0.05, 0.04, 0.02, 0.03, 0.0, 0.02, 0.01, 0.0, 0.06, 0.03, 0.03, 0.0, 0.01, 0.02, 0.06, 0.01, 0.0, 0.01, 0.01, 0.01, 0.0, 0.02, 0.0, 0.0, 0.0, 0.0, 0.0, 0.01, 0.01, 0.0, 0.0, 0.01, 0.02, 0.0, 0.0, 0.0, 0.0, 0.0, 0.0, 0.0, 0.0, 0.0, 0.01, 0.0, 0.01, 0.01, 0.01, 0.01, 0.0, 0.08, 0.02, 0.05, 0.0, 0.02, 0.04, 0.0, 0.0, 0.01, 0.01, 0.0, 0.03, 0.03, 0.07, 0.0, 0.05, 0.0, 0.0, 0.0, 0.02, 0.0, 0.01, 0.0, 0.01, 0.05, 0.0, 0.01], "other_optical_frequencies_cm-1": [], "highest_polar_longitudinal_frequency_cm-1": 1500}, "ground_state": {"method": "r²SCAN", "program": "dft", "energy_above_hull_meV_per_atom": 2, "magnetic_order": "none"}, "notes_on_the_results": {"notes": ["Of the 4.46 that the ions add to the mean permittivity, 0.63 comes from the vibration at 41 cm⁻¹ (kinetic energy 53% Rb and 35% O). The polar vibrations' mean frequency, weighted by what each adds and taken over inverse squares, is 72 cm⁻¹.", "The lowest optical vibration's kinetic energy is 53% Rb and 35% O, and the highest one's 73% B and 27% O."]}, "run_times": {"this_property": ["r²SCAN DFPT Γ-point phonons, permittivity and Born charges with their ground state (44 atoms, 24 k-points, further k-points of its own for the field's response): 4.8 min on 16 vCPUs (Intel Xeon)."]}}